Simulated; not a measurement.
{"formula": "La2ZnO4", "space_group": "Pnma", "property": "elastic stiffness", "method": {"name": "r²SCAN, from the stresses under strains of about 1% with the atoms relaxed, at 0 K", "program": "dft", "known_error": "In our tests of r²SCAN on semiconductors and insulators without moments, the bulk modulus was typically 6% from the measured one (167 crystals), and the shear modulus 4%, mostly too high (57)."}, "notes": ["The constants are the independent ones, in Voigt's notation, with x along a and y in the plane of a and b.", "The first three moduli are a polycrystal's, as Hill's means of Reuss's and Voigt's bounds, and they give the sound speeds and the Debye temperature. The hydrostatic bulk modulus is a single crystal's, in the limit of zero pressure. The minimum conductivity is Cahill's estimate of what vibrations alone would carry in the same solid fully disordered, at high temperature, and isn't the crystal's.", "An elastically stable crystal can still have unstable vibrations.", "The remaining notes are on the crystal's structure and ground state.", "The gap in r²SCAN is typically 20 to 30% too narrow, by our tests."], "structure": {"cell": {"a": 11.389, "b": 3.835, "c": 11.044}, "sites": [["La", "4c", 0.0972, 0.25, 0.1935], ["La", "4c", 0.113, 0.25, 0.5931], ["Zn", "4c", 0.1896, 0.25, 0.8838], ["O", "4c", 0.0177, 0.25, 0.3932], ["O", "4c", 0.0339, 0.25, 0.8268], ["O", "4c", 0.2535, 0.25, 0.0368], ["O", "4c", 0.2799, 0.25, 0.7403]], "relaxed_in": "r²SCAN", "starting_structure": "a calculated one from the Materials Project"}, "values": {"bulk_modulus_GPa": 94.0, "shear_modulus_GPa": 38.9, "young_modulus_GPa": 103, "poisson_ratio": 0.32, "elastically_stable": true, "elastic_constants_GPa": {"C11": 171, "C12": 78.3, "C13": 66.7, "C22": 179, "C23": 57.8, "C33": 116, "C44": 25.2, "C55": 50.7, "C66": 38.5}, "density_g_per_cm3": 5.61, "hydrostatic_bulk_modulus_GPa": 91.4, "bulk_modulus_bounds_GPa": [91.4, 96.7], "shear_modulus_bounds_GPa": [37.5, 40.4], "universal_anisotropy_index": 0.45, "bulk_over_shear_modulus": 2.42, "young_moduli_along_x_y_z_GPa": [119, 134, 84.5], "linear_compressibilities_along_x_y_z_per_TPa": [2.3, 2.65, 5.99], "longitudinal_sound_speed_km_per_s": 5.1, "transverse_sound_speed_km_per_s": 2.63, "mean_sound_speed_km_per_s": 2.95, "debye_temperature_K": 340, "minimum_lattice_thermal_conductivity_W_per_m_K": 0.87}, "ground_state": {"method": "r²SCAN", "program": "dft", "energy_above_hull_meV_per_atom": 37, "magnetic_order": "none"}, "run_times": {"this_property": ["r²SCAN relaxation in a fixed cell for the elastic constants, 7 runs (28 atoms, 40 k-points): from 43 s (4 steps) to 2.7 min (6 steps) on 4 vCPUs, summing to 12 min."]}}